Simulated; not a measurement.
{"formula": "HfIrGa2", "space_group": "Cmcm", "property": "plasma frequency and Fermi velocity", "method": {"name": "r²SCAN", "program": "The DFT code and BoltzTraP2 26.3.1", "known_error": "In our tests on 28 metals, its plasma frequencies missed the measured ones by 13% in the median and were mostly too high, most of all in the magnets Fe and FeSn, at 1.7 and 2.6 times the measured."}, "notes": ["BoltzTraP2 interpolated the bands from 684 irreducible k-points. The sums over the Fermi surface are at 300 K, without spin–orbit coupling. The plasma frequency is Drude's, unscreened. All electrons are taken to have one mean free path λ, which isn't calculated. Correlations that make electrons heavier are left out."], "values": {"plasma_frequency_eV": 4.37, "rms_fermi_velocity_1e5_m_per_s": 5.85, "resistivity_times_mean_free_path_1e-16_ohm_m2": 16.4, "lowest_plasma_frequency_eV": 3.39, "highest_plasma_frequency_eV": 5.28, "resistivity_times_mean_free_path_along_best_axis_1e-16_ohm_m2": 11.3, "resistivity_times_mean_free_path_along_worst_axis_1e-16_ohm_m2": 25.4}, "structure": {"cell": {"a": 4.208, "b": 9.636, "c": 6.463}, "sites": [["Hf", "4c", 0, 0.0851, 0.25], ["Ir", "4c", 0, 0.7976, 0.25], ["Ga", "8f", 0, 0.3708, 0.0485]], "relaxed_in": "r²SCAN", "starting_structure": "a calculated one from the Alexandria database"}, "ground_state": {"method": "r²SCAN", "program": "dft", "energy_above_hull_meV_per_atom": 49, "magnetic_order": "none"}, "notes_on_the_results": {"notes": ["The plasma frequency is 5.28 eV along a, 4.24 along b and 3.39 along c, with a root mean square of 4.37. On their own k-mesh, these sums have 0.35 states per eV and atom at the Fermi level.", "The resistivity times λ is 11.3 × 10⁻¹⁶ Ω m² along a, 18.0 along b and 25.4 along c, with a harmonic mean of 16.4.", "The remaining notes are on the crystal's structure and ground state.", "The crystal lies 49 meV per atom above another structure of this formula, one built by analogy with a form of HfRhGa₂, in space group I4mm."]}, "run_times": {"this_property": ["r²SCAN single point with band energies (8 atoms, 320 k-points, bands at 108 k-points): 21 s on 4 vCPUs (AMD EPYC).", "r²SCAN single point with band energies, 4 runs (8 atoms, 320 k-points): from 7 s (bands at 264 k-points) to 15 s (bands at 320 k-points) on 16 vCPUs (AMD EPYC), summing to 45 s.", "BoltzTraP2, band interpolation and Boltzmann transport, 3 runs (8 atoms): from 8 s (5 bands, 108 irreducible k-points) to 9 s (6 bands, 684 irreducible k-points) on 4 vCPUs (Intel Xeon), summing to 25 s.", "Together these used 15 vCPU-minutes."]}}